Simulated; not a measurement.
{"formula": "RbH2PO4", "space_group": "P2_1/m", "property": "band gap", "method": {"name": "HSE06, without phonons or spin–orbit coupling, but for the values that name the coupling", "program": "dft"}, "notes": ["Coordinates of k are in the reciprocal axes of the conventional cell."], "caution": "The crystal's structure or ground state is in some doubt; see the notes after the results.", "values": {"band_gap_eV": 7.07, "gap_type": "indirect", "valence_top_at": "zone-boundary point k = (0.5, 0, −0.5)", "conduction_bottom_at": "Γ", "least_direct_gap_eV": 7.23, "least_direct_gap_at": "Γ", "band_gap_with_spin_orbit_eV": 7.07}, "structure": {"cell": {"a": 4.875, "b": 6.021, "c": 7.481, "beta": 107.49}, "sites": [["Rb", "2e", 0.2751, 0.25, 0.7444], ["H", "2a", 0, 0, 0], ["H", "2e", 0.6823, 0.25, 0.3718], ["P", "2e", 0.211, 0.25, 0.2451], ["O", "2e", 0.5015, 0.25, 0.4099], ["O", "2e", 0.9726, 0.25, 0.3341], ["O", "4f", 0.2126, 0.0401, 0.1262]], "relaxed_in": "r²SCAN", "starting_structure": "a calculated one from the Materials Project"}, "ground_state": {"method": "r²SCAN", "program": "dft", "energy_above_hull_meV_per_atom": 12, "band_gap_eV": 5.94, "magnetic_order": "none"}, "notes_on_the_results": {"notes": ["Spin–orbit coupling doesn't change the gap in r²SCAN on this structure, and so is taken not to change HSE06's.", "The remaining notes are on the crystal's structure and ground state.", "The crystal lies 12 meV per atom above another structure of this formula, one from the Materials Project in space group Fdd2."], "on_the_method": {"known_error": "In our tests on 19 crystals other than halides to which it gave over 6 eV, HSE06 missed the measured gap, mostly an edge of absorption, by 0.65 eV on average, and was usually too narrow."}}, "run_times": {"this_property": ["HSE06 single point with band energies (16 atoms, 24 k-points, bands at 4 k-points): 14 s on 16 vCPUs (AMD EPYC).", "r²SCAN+SOC single point with band energies (16 atoms, 54 k-points, with a search for the band edges over many further k-points): 9 s on 16 vCPUs (AMD EPYC).", "Together these used 6.1 vCPU-minutes.", "Of these, the runs added for a study of the band edges with spin–orbit coupling (methods run: r²SCAN+SOC) used 2.4 vCPU-minutes.", "A calculation may also rest on runs that weren't added for it."]}}